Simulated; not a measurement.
{"formula": "Y2PCl2", "space_group": "P-3m1", "property": "Bader charges", "method": {"name": "r²SCAN+rVV10, with Bader's analysis of the density", "program": "our DFT code", "known_error": "In our tests on over 100 crystals, our DFT code's and VASP's mean charges of an element differed by 0.01 e in the median, and by about 0.3 e at most, in perchlorates, where our DFT code's match a calculation with all the electrons."}, "notes": ["A Bader charge is not an oxidation state: in a salt it's usually smaller, and in an alloy it also counts how the atoms share the space.", "Our own script averages the atoms' charges, and gives any maximum of the density on a bond between two like atoms of a non-metal or metalloid to those atoms.", "Electrons between the atoms, as in an electride, count as an atom's unless the density has a maximum there."], "values": {"mean_charges_e": {"Y": 1.84, "P": -2.07, "Cl": -0.81}, "mean_basin_volumes_Å3": {"Y": 15.2, "P": 29.5, "Cl": 31.6}}, "structure": {"cell": {"a": 3.932, "c": 9.236}, "sites": [["Y", "2d", "1/3", "2/3", 0.1669], ["P", "1a", 0, 0, 0], ["Cl", "2d", "1/3", "2/3", 0.6572]], "relaxed_in": "r²SCAN+rVV10", "starting_structure": "a calculated one from the Alexandria database"}, "ground_state": {"method": "r²SCAN+rVV10", "program": "our DFT code", "energy_above_hull_meV_per_atom": 0, "magnetic_order": "none"}, "run_times": {"this_property": ["Our DFT code, r²SCAN+rVV10 single point with Bader charges (5 atoms, 882 k-points): 21 s on 4 vCPUs (Intel Xeon)."]}}